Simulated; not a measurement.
{"formula": "Na2S5", "space_group": "Pba2", "property": "relaxed structure and formation energy", "method": {"name": "r²SCAN", "program": "dft", "known_error": "On compounds other than oxides and halides in our tests, it missed measured formation enthalpies by 0.06 eV per atom and volumes by 1.6% on average. Its competing phases and elements may have used any of our builds. Put on one zero, their energies agreed within 0.13 meV per atom in nine of ten, but about one magnetic run in fifty ended in another state."}, "notes": ["A learned potential took the relaxation's first steps, and DFT finished it. No distortion of lower symmetry was looked for, except any that an order of spins or orbitals brings, so the crystal may be unstable against one.", "The hull is built from a list of measured and predicted phases of these elements, in the same method. Most of those were relaxed by a learned potential and then loosely by DFT, which in a few left the potential's cell as it was.", "A label such as S1 counts that element's sites, in the structure's order.", "The formation energy is relative to bcc Na and orthorhombic S₈.", "The gap in r²SCAN is typically 20 to 30% too narrow, by our tests."], "structure": {"cell": {"a": 7.398, "b": 10.513, "c": 4.109}, "sites": [["Na", "4c", 0.0765, 0.2898, 0], ["S", "2a", 0, 0, 0.1207], ["S", "4c", 0.1917, 0.6812, 0.5002], ["S", "4c", 0.2345, 0.9965, 0.4001]], "relaxed_in": "r²SCAN", "before_relaxation": {"source": "a calculated one from the Open Quantum Materials Database", "space_group": "Pba2", "cell": {"a": 7.427, "b": 10.496, "c": 4.113}, "sites": [["Na", "4c", 0.0751, 0.2899, 0], ["S", "2a", 0, 0, 0.1278], ["S", "4c", 0.1912, 0.6826, 0.5027], ["S", "4c", 0.2341, 0.9968, 0.4091]]}}, "values": {"formation_energy_eV_per_atom": -0.61, "energy_above_hull_meV_per_atom": 0, "cohesive_energy_eV_per_atom": 3.03, "band_gap_eV": 1.74, "gap_is_direct": false, "least_direct_gap_eV": 1.84, "density_g_per_cm3": 2.14, "volume_Å3_per_atom": 22.83, "magnetic_order": "none", "dimensions_of_bonding": 3, "is_polar": true, "nearest_neighbours_Å": {"S–S": 2.06, "Na–S": 2.87}, "neighbours": {"Na": "7 S (6 at 2.87 to 3.14 and 1 at 3.57 Å) [2 more S at 3.69 to 3.76 Å]", "S1": "2 S at 2.08 Å (113° apart) and 2 Na at 3.14 Å", "S2": "1 S at 2.06 Å and 4 Na (2 at 2.87 and 2 at 2.91 Å)", "S3": "2 S at 2.06 and 2.08 Å (108° apart) and 2 Na at 3.06 and 3.57 Å"}, "shortest_distances_of_other_pairs_Å": {"Na–Na": 3.79}, "lowest_mixture_of_other_formulas": [{"formula": "NaS2", "space_group": "I-42d", "share_of_atoms": 0.857, "formation_energy_eV_per_atom": -0.709, "structure_is_from": "the Materials Project"}, {"formula": "S", "share_of_atoms": 0.143}], "energy_above_that_mixture_meV_per_atom": -2}, "measured": ["Measured on Na2S5 (Pnma): density 2.08 g/cm³.", "Measured on Na2S5 (Pnma): formation enthalpy -410 kJ/mol, or -0.61 eV/atom (powder, 298.15 K, experimental value quoted from the National Bureau of Standards tables).", "Measured on Na2S5 (Pnma): formation enthalpy -410 kJ/mol (298.15 K).", "Measured on Na2S5 (Pnma): formation enthalpy -410 kJ/mol, or -0.61 eV/atom (298.15 K).", "Measured on Na2S5 (Pnma): volume 23.19 Å³/atom (diffraction)."], "notes_on_the_results": {"notes": ["Through its 7 S, Na shares faces with 2 Na, edges with 2 Na, and corners with 5 Na.", "Another structure of this formula, a measured one (COD 7222582) in space group Pnma, is level with the crystal, and its volume is about 2% larger.", "No moments survive from a start with parallel spins.", "The band gap is indirect, from a point near k = (0.27, 0, 0) to Γ. At their nearest, the two edges' k-points lie 0.23 Å⁻¹ apart. The least direct gap lies at a point near k = (0.08, 0, 0). Here k is in the reciprocal axes of the conventional cell."]}, "run_times": {"relaxation_and_ground_state": ["The learned potential PET-MAD, first guess at the structure, which DFT may not use (14 atoms): 9 s on 4 vCPUs (Intel Xeon).", "r²SCAN single point, 2 runs (14 atoms): 20 s (36 k-points, spin-polarised) and 23 s (120 k-points) on 4 vCPUs (Intel Xeon).", "r²SCAN relaxation (14 atoms, 36 k-points, 7 steps): 18 s on 4 vCPUs (Intel Xeon).", "r²SCAN single point with band energies (14 atoms, 36 k-points, bands at 67 k-points): 12 s on 16 vCPUs (Intel Xeon).", "r²SCAN single point with band energies, 2 runs (14 atoms, 36 k-points): 7 s (bands at 7 k-points) and 8 s (bands at 11 k-points) on 4 vCPUs (Intel Xeon).", "Together these used 8.9 vCPU-minutes."]}}